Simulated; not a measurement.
{"formula": "BaAu7Ge2", "space_group": "Cmmm", "property": "Mössbauer parameters", "of": {"nucleus": "197Au"}, "method": {"name": "r²SCAN", "program": "dft", "known_error": "Those of linear gold(I) were 11 to 38% too small, and those of square-planar gold(III) up to 1.9 mm/s off, most of all where the measured one is near zero."}, "notes": ["Spin–orbit coupling is left out, which can move the gradients at and beside Au. In our tests it moved some heavy elements' by next to nothing, and Bi's in Bi₂Se₃ by over half.", "Where the asymmetry is near 1, the signs and Vzz's axis say little.", "The line was fitted to shifts from −1.47 to +2.45 mm/s, so one outside that range may be further off."], "values": {"sites": {"Au1": {"isomer_shift_mm_per_s": null, "quadrupole_splitting_mm_per_s": 1.01, "Vzz_1e21_V_per_m2": 9.16, "asymmetry": 0.47, "Vzz_axis": "along c"}, "Au2": {"isomer_shift_mm_per_s": null, "quadrupole_splitting_mm_per_s": -2.96, "Vzz_1e21_V_per_m2": -27.4, "asymmetry": 0.34, "Vzz_axis": "along c"}, "Au3": {"isomer_shift_mm_per_s": null, "quadrupole_splitting_mm_per_s": 3.93, "Vzz_1e21_V_per_m2": 33.4, "asymmetry": 0.83, "Vzz_axis": "along c"}}}, "structure": {"cell": {"a": 9.176, "b": 10.934, "c": 4.599}, "sites": [["Ba", "2a", 0, 0, 0], ["Au", "2c", 0.5, 0, 0.5], ["Au", "4i", 0, 0.3462, 0], ["Au", "8q", 0.2308, 0.1232, 0.5], ["Ge", "4j", 0, 0.249, 0.5]], "relaxed_in": "r²SCAN", "starting_structure": "a calculated one from the Alexandria database"}, "ground_state": {"method": "r²SCAN", "program": "dft", "energy_above_hull_meV_per_atom": 70, "magnetic_order": "none"}, "notes_on_the_results": {"notes": ["The parameters are for atoms at rest. Velocities are for the γ ray of 77.3 keV. The splitting has the sign of eQVzz, for the ground level's tabulated quadrupole moment Q of +547 mb (Stone, IAEA, INDC(NDS)-0833, 2021). A site's number counts its element's sites in the structure's order.", "At Au1 the isomer shift comes out as +1.11 mm/s.", "At Au2 the isomer shift comes out as +2.89 mm/s.", "At Au3 the isomer shift comes out as +3.25 mm/s.", "By Löwdin's projections in the DFT code, Au1's d orbitals hold 9.66 electrons, and dxy + dx²−y² − (dxz + dyz)/2 − dz² is −0.06, with z along the axis of Vzz; Au2's d orbitals hold 9.70 electrons, and dxy + dx²−y² − (dxz + dyz)/2 − dz² is +0.13, with z along the axis of Vzz; Au3's d orbitals hold 9.69 electrons, and dxy + dx²−y² − (dxz + dyz)/2 − dz² is −0.11, with z along the axis of Vzz. These counts move charge from anions to cations, so they compare only between sites with like neighbours, and to about 0.03 electron. A positive imbalance makes Vzz more positive, but uneven p orbitals, which aren't counted, often outweigh it.", "The isomer shift is against a source in Pt, from the density at the nucleus by a straight line that is fitted to the measured shifts of 12 sites. It misses those by nearly a fifth of their range, so the shift isn't given as a value."]}, "run_times": {"this_property": ["r²SCAN single point with electric field gradients (10 atoms, 1,782 k-points): 58 s on 16 vCPUs (Intel Xeon).", "r²SCAN single point with electric field gradients on a coarser k-mesh as a check (10 atoms, 784 k-points): 97 s on 4 vCPUs (Intel Xeon).", "r²SCAN single point (10 atoms, 384 k-points): 27 s on 4 vCPUs (AMD EPYC).", "Together these used 24 vCPU-minutes."]}}